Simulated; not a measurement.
{"formula": "MnAgAl2", "space_group": "P4/mmm", "property": "magnetic ground state among collinear orders", "method": {"name": "r²SCAN", "program": "dft", "known_error": "On metals of V to Ni other than oxides and halides in our tests, it told rightly whether a magnet has a net moment or is an antiferromagnet in 82 of 96, made strong magnets' net moments 14% too large on average, and gave moments to 13 of 22 that have no magnetic order. Its competing phases and elements may have used any of our builds. Put on one zero, their energies agreed within 0.13 meV per atom in nine of ten, but about one magnetic run in fifty ended in another state."}, "notes": ["The moments are spins alone, and a site's is that within a sphere whose radius is about 0.4 of its atom's shortest bond.", "Plain r²SCAN's moments in the antiferromagnetic metals that we tested were about right where the measured ones are large, but 1 to 2 μB too high where those are about 2 μB or less. Plain r²SCAN also gives moments, small or large, to many metals that have no magnetic order."], "caution": "Some of these results are doubtful; see the notes after them.", "values": {"magnetic_order": "antiferromagnetic", "kind_of_order_is_decided_in_this_method": true, "net_moment_μB_per_formula_unit": 0.0, "site_moments_μB": {"Mn": [3.1, -3.1], "Al": [0.07, -0.07]}, "list_of_orders": [{"order": "the ground state's order (spins opposed in none of the Mn–Mn pairs at 2.82 Å, none at 3.99 Å and all at 7.53 Å)", "energy_meV_per_magnetic_atom": -20}, {"order": "spins opposed in none of the Mn–Mn pairs at 2.82 Å, none at 3.99 Å and half at 7.53 Å", "energy_meV_per_magnetic_atom": -7.4}, {"order": "parallel spins", "energy_meV_per_magnetic_atom": 0}, {"order": "spins opposed in 1/4 of the Mn–Mn pairs at 2.82 Å, half at 3.99 Å and none at 7.53 Å", "energy_meV_per_magnetic_atom": 62}, {"order": "spins opposed in all of the Mn–Mn pairs at 2.82 Å, none at 3.99 Å and all at 7.53 Å", "energy_meV_per_magnetic_atom": 128}]}, "structure": {"cell": {"a": 2.826, "c": 7.503}, "sites": [["Mn", "1a", 0, 0, 0], ["Ag", "1b", 0, 0, 0.5], ["Al", "2h", 0.5, 0.5, 0.2296]], "relaxed_in": "r²SCAN", "starting_structure": "a calculated one from the Alexandria database"}, "ground_state": {"method": "r²SCAN", "program": "dft", "energy_above_hull_meV_per_atom": 27}, "notes_on_the_results": {"notes": ["By their coarse meshes of k-points, the list's energies can be several meV off.", "Spins are parallel out to 6.32 Å, and opposed in all of the Mn–Mn pairs at 7.50 Å and in none at 7.99 Å. The spins form alternating (001) layers, 7.5 Å apart.", "This is the lowest state found from nine collinear starts. The list's distances and energies, per Mn, are from rougher runs with fewer k-points, on the structure relaxed from parallel spins. With the two compared states relaxed and with the full k-points, this state lies 26 meV per Mn below parallel spins. The list leaves out further states, from +75 up."]}}